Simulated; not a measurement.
{"series": "Wet etching by HF, with 6 further water molecules: M(OH)₃–OM(OH)₃", "what_changes": "the element M", "about": "These values are gathered from the members' own records, and the series may have further members that aren't given here. A pair of members is compared in the methods that have both. The methods disagree on it if two put it in opposite orders, each by more than any stated margin, and it's otherwise too close to tell if one is within that margin. Signs are counted likewise. A percentage is null where the mean size is within the margin. Agreement between methods doesn't show that they're right.", "quantities": [{"quantity": "the free-energy barrier at 25 °C, in kJ/mol, as the largest rise from the separate reactants, their complex or an intermediate", "methods_and_checks": ["Each cluster is a free molecule, whose name gives the bond that breaks after a dash, or as atoms 1 and 2 of its SMILES, and one step's rate isn't a film's etch rate. The functionals' values are def2-TZVPD single points by PySCF 2.15.1, in SMD water unless another continuum is named, on B3LYP-D4's structures, which a learned potential proposed, and with B3LYP-D4's vibrations. Any CCSD(T) is Psi4 1.11's DLPNO, with MP2's correction to the basis limit and ωB97M-V's solvation. The separate reactants are the cluster alone, and the etchant with its waters, each at 1 mol/L but for water, which is pure. Every method's barrier is along the path whose top is the lowest found by ωB97M-V, though it may start from a minimum beside that path, and every method's highest free energy is on that same path, which needn't be the lowest by the other methods. These calculations missed their check against measurements. ωB97M-V's barriers are 13 kJ/mol (17%) off on average for molecules in water, and order 49 of 53 clearly different pairs rightly, but its differences are about as far off as the measured ones are large. Against films' etch rates it's 27 kJ/mol (30%) off for Si, Ge and their compounds, and 44 (54%) too low for metals' oxides. It orders only 24 of 35 clear pairs of films rightly, and wrongly makes nitride faster than silica in dilute HF, and Ge slower than Si in H₂O₂.", {"for": ["Sn(OH)₃–OSn(OH)₃", "Ti(OH)₃–OTi(OH)₃", "Zr(OH)₃–OZr(OH)₃", "Hf(OH)₃–OHf(OH)₃"], "about": "A metal starts with at most four neighbours here, fewer than it has in many solids, and so may react far more easily than its film. Its levels include its uptake of water, which is taken to be fast, so they aren't like for like with a nonmetal's. It can take up only the case's own few waters, which it shares with any second metal, so it may still have too few."}], "members": [{"member": "Si(OH)₃–OSi(OH)₃", "note": "Associative.", "ωB97M-V": 44.5, "PBE0-D3(BJ)": 42.7, "r²SCAN-D4": 37.4, "LC-ωPBE-D3(BJ)": 50.9, "ωB97M-V in C-PCM": 55.5}, {"member": "Ge(OH)₃–OGe(OH)₃", "note": "Associative.", "ωB97M-V": 19.9, "PBE0-D3(BJ)": 18.9, "r²SCAN-D4": 16.8, "LC-ωPBE-D3(BJ)": 24.5, "ωB97M-V in C-PCM": 22.5}, {"member": "Sn(OH)₃–OSn(OH)₃", "note": "Binding first. Its record lists a doubt.", "ωB97M-V": 56.6, "PBE0-D3(BJ)": 48.8, "r²SCAN-D4": 55.5, "LC-ωPBE-D3(BJ)": 55.1, "ωB97M-V in C-PCM": 59.6}, {"member": "Ti(OH)₃–OTi(OH)₃", "note": "Binding first.", "ωB97M-V": 38.6, "PBE0-D3(BJ)": 45.7, "r²SCAN-D4": 46.1, "LC-ωPBE-D3(BJ)": 29.6, "ωB97M-V in C-PCM": 57.5}, {"member": "Zr(OH)₃–OZr(OH)₃", "note": "Binding first. Its record lists a doubt.", "ωB97M-V": 46.4, "PBE0-D3(BJ)": 38.5, "r²SCAN-D4": 40.5, "LC-ωPBE-D3(BJ)": 46.3, "ωB97M-V in C-PCM": 66.6}, {"member": "Hf(OH)₃–OHf(OH)₃", "note": "Binding first.", "ωB97M-V": 53.0, "PBE0-D3(BJ)": 55.4, "r²SCAN-D4": 52.1, "LC-ωPBE-D3(BJ)": 55.3, "ωB97M-V in C-PCM": 42.1}], "agreement": {"margin": 4.0, "all methods": {"on_each_member's_sign": {"agree": 6, "disagree": 0}, "on_each_pair's_order": {"agree": 6, "disagree": 8, "too_close_to_tell": 1}}, "PBE0-D3(BJ) against ωB97M-V": {"on_each_member's_sign": {"agree": 6, "disagree": 0}, "on_each_pair's_order": {"agree": 10, "disagree": 1, "too_close_to_tell": 4}, "mean_difference": -1.5, "mean_absolute_difference_as_percent_of_the_mean_size": 10.8, "mean_absolute_difference_in_changes_between_members_as_percent_of_their_mean_size": 46.5}, "r²SCAN-D4 against ωB97M-V": {"on_each_member's_sign": {"agree": 6, "disagree": 0}, "on_each_pair's_order": {"agree": 11, "disagree": 2, "too_close_to_tell": 2}, "mean_difference": -1.77, "mean_absolute_difference_as_percent_of_the_mean_size": 9.9, "mean_absolute_difference_in_changes_between_members_as_percent_of_their_mean_size": 39.4}, "LC-ωPBE-D3(BJ) against ωB97M-V": {"on_each_member's_sign": {"agree": 6, "disagree": 0}, "on_each_pair's_order": {"agree": 13, "disagree": 0, "too_close_to_tell": 2}, "mean_difference": 0.45, "mean_absolute_difference_as_percent_of_the_mean_size": 9.2, "mean_absolute_difference_in_changes_between_members_as_percent_of_their_mean_size": 42.7}, "ωB97M-V in C-PCM against ωB97M-V": {"on_each_member's_sign": {"agree": 6, "disagree": 0}, "on_each_pair's_order": {"agree": 7, "disagree": 4, "too_close_to_tell": 4}, "mean_difference": 7.47, "mean_absolute_difference_as_percent_of_the_mean_size": 25.7, "mean_absolute_difference_in_changes_between_members_as_percent_of_their_mean_size": 92.9}}}, {"quantity": "the path's highest free energy above the separate reactants at 25 °C, in kJ/mol", "methods_and_checks": ["Each cluster is a free molecule, whose name gives the bond that breaks after a dash, or as atoms 1 and 2 of its SMILES, and one step's rate isn't a film's etch rate. The functionals' values are def2-TZVPD single points by PySCF 2.15.1, in SMD water unless another continuum is named, on B3LYP-D4's structures, which a learned potential proposed, and with B3LYP-D4's vibrations. Any CCSD(T) is Psi4 1.11's DLPNO, with MP2's correction to the basis limit and ωB97M-V's solvation. The separate reactants are the cluster alone, and the etchant with its waters, each at 1 mol/L but for water, which is pure. Every method's barrier is along the path whose top is the lowest found by ωB97M-V, though it may start from a minimum beside that path, and every method's highest free energy is on that same path, which needn't be the lowest by the other methods. These calculations missed their check against measurements. ωB97M-V's barriers are 13 kJ/mol (17%) off on average for molecules in water, and order 49 of 53 clearly different pairs rightly, but its differences are about as far off as the measured ones are large. Against films' etch rates it's 27 kJ/mol (30%) off for Si, Ge and their compounds, and 44 (54%) too low for metals' oxides. It orders only 24 of 35 clear pairs of films rightly, and wrongly makes nitride faster than silica in dilute HF, and Ge slower than Si in H₂O₂.", {"for": ["Sn(OH)₃–OSn(OH)₃", "Ti(OH)₃–OTi(OH)₃", "Zr(OH)₃–OZr(OH)₃", "Hf(OH)₃–OHf(OH)₃"], "about": "A metal starts with at most four neighbours here, fewer than it has in many solids, and so may react far more easily than its film. Its levels include its uptake of water, which is taken to be fast, so they aren't like for like with a nonmetal's. It can take up only the case's own few waters, which it shares with any second metal, so it may still have too few."}], "members": [{"member": "Si(OH)₃–OSi(OH)₃", "ωB97M-V": 44.5, "PBE0-D3(BJ)": 42.7, "r²SCAN-D4": 32.1, "LC-ωPBE-D3(BJ)": 50.9, "ωB97M-V in C-PCM": 55.5}, {"member": "Ge(OH)₃–OGe(OH)₃", "ωB97M-V": 19.9, "PBE0-D3(BJ)": 18.9, "r²SCAN-D4": 10.0, "LC-ωPBE-D3(BJ)": 24.5, "ωB97M-V in C-PCM": 22.5}, {"member": "Sn(OH)₃–OSn(OH)₃", "ωB97M-V": -76.5, "PBE0-D3(BJ)": -56.6, "r²SCAN-D4": -85.9, "LC-ωPBE-D3(BJ)": -70.8, "ωB97M-V in C-PCM": -84.3}, {"member": "Ti(OH)₃–OTi(OH)₃", "ωB97M-V": 4.1, "PBE0-D3(BJ)": 26.0, "r²SCAN-D4": 1.7, "LC-ωPBE-D3(BJ)": 15.4, "ωB97M-V in C-PCM": 5.2}, {"member": "Zr(OH)₃–OZr(OH)₃", "ωB97M-V": -82.8, "PBE0-D3(BJ)": -45.9, "r²SCAN-D4": -75.3, "LC-ωPBE-D3(BJ)": -71.6, "ωB97M-V in C-PCM": -122.1}, {"member": "Hf(OH)₃–OHf(OH)₃", "ωB97M-V": -107.9, "PBE0-D3(BJ)": -71.7, "r²SCAN-D4": -97.7, "LC-ωPBE-D3(BJ)": -101.1, "ωB97M-V in C-PCM": -144.6}], "agreement": {"margin": 4.0, "all methods": {"on_each_member's_sign": {"agree": 5, "disagree": 0, "too_close_to_tell": 1}, "on_each_pair's_order": {"agree": 13, "disagree": 2}}, "PBE0-D3(BJ) against ωB97M-V": {"on_each_member's_sign": {"agree": 6, "disagree": 0}, "on_each_pair's_order": {"agree": 13, "disagree": 2}, "mean_difference": 18.7, "mean_absolute_difference_as_percent_of_the_mean_size": 35.1, "mean_absolute_difference_in_changes_between_members_as_percent_of_their_mean_size": 26.7}, "r²SCAN-D4 against ωB97M-V": {"on_each_member's_sign": {"agree": 5, "disagree": 0, "too_close_to_tell": 1}, "on_each_pair's_order": {"agree": 14, "disagree": 1}, "mean_difference": -2.73, "mean_absolute_difference_as_percent_of_the_mean_size": 15.4, "mean_absolute_difference_in_changes_between_members_as_percent_of_their_mean_size": 15.0}, "LC-ωPBE-D3(BJ) against ωB97M-V": {"on_each_member's_sign": {"agree": 6, "disagree": 0}, "on_each_pair's_order": {"agree": 14, "disagree": 0, "too_close_to_tell": 1}, "mean_difference": 7.67, "mean_absolute_difference_as_percent_of_the_mean_size": 13.7, "mean_absolute_difference_in_changes_between_members_as_percent_of_their_mean_size": 4.4}, "ωB97M-V in C-PCM against ωB97M-V": {"on_each_member's_sign": {"agree": 6, "disagree": 0}, "on_each_pair's_order": {"agree": 15, "disagree": 0}, "mean_difference": -11.5, "mean_absolute_difference_as_percent_of_the_mean_size": 29.3, "mean_absolute_difference_in_changes_between_members_as_percent_of_their_mean_size": 32.9}}}, {"quantity": "the free energy of the whole reaction with the neutral reagent, between separate molecules with no explicit water at 25 °C, in kJ/mol", "methods_and_checks": ["Each cluster is a free molecule, whose name gives the bond that breaks after a dash, or as atoms 1 and 2 of its SMILES, and one step's rate isn't a film's etch rate. The functionals' values are def2-TZVPD single points by PySCF 2.15.1, in SMD water unless another continuum is named, on B3LYP-D4's structures, which a learned potential proposed, and with B3LYP-D4's vibrations. Any CCSD(T) is Psi4 1.11's DLPNO, with MP2's correction to the basis limit and ωB97M-V's solvation. The separate reactants are the cluster alone, and the etchant with its waters, each at 1 mol/L but for water, which is pure.", "Against eight measured equilibria, ωB97M-V's net reactions are 28 kJ/mol (109%) too favourable for the four in which HF replaces a borate's OH, and 6 (47%) off on average for the rest.", "Against the NBS tables (Wagman et al., J. Phys. Chem. Ref. Data 11, Suppl. 2, 1982), ωB97M-V in SMD hydrates a lone HF 14 kJ/mol (43%) too weakly, and a water 4 kJ/mol (16%) too strongly, which by itself makes the side with HF too high."], "members": [{"member": "Si(OH)₃–OSi(OH)₃", "ωB97M-V": -34.1, "PBE0-D3(BJ)": -32.7, "r²SCAN-D4": -37.0, "LC-ωPBE-D3(BJ)": -31.2, "CCSD(T)": -33.4, "ωB97M-V in C-PCM": -30.8}, {"member": "Ge(OH)₃–OGe(OH)₃", "ωB97M-V": -29.3, "PBE0-D3(BJ)": -27.7, "r²SCAN-D4": -31.4, "LC-ωPBE-D3(BJ)": -28.6, "CCSD(T)": -25.0, "ωB97M-V in C-PCM": -22.6}, {"member": "Sn(OH)₃–OSn(OH)₃", "ωB97M-V": -36.4, "PBE0-D3(BJ)": -34.4, "r²SCAN-D4": -37.4, "LC-ωPBE-D3(BJ)": -36.9, "CCSD(T)": -28.8, "ωB97M-V in C-PCM": -29.8}, {"member": "Ti(OH)₃–OTi(OH)₃", "ωB97M-V": -37.7, "PBE0-D3(BJ)": -33.2, "r²SCAN-D4": -36.6, "LC-ωPBE-D3(BJ)": -39.4, "CCSD(T)": -19.1, "ωB97M-V in C-PCM": -35.1}, {"member": "Zr(OH)₃–OZr(OH)₃", "ωB97M-V": -51.7, "PBE0-D3(BJ)": -47.3, "r²SCAN-D4": -50.2, "LC-ωPBE-D3(BJ)": -54.2, "CCSD(T)": -39.8, "ωB97M-V in C-PCM": -50.4}, {"member": "Hf(OH)₃–OHf(OH)₃", "ωB97M-V": -49.7, "PBE0-D3(BJ)": -47.3, "r²SCAN-D4": -50.1, "LC-ωPBE-D3(BJ)": -52.9, "CCSD(T)": -40.8, "ωB97M-V in C-PCM": -46.7}], "agreement": {"margin": 4.0, "all methods": {"on_each_member's_sign": {"agree": 6, "disagree": 0}, "on_each_pair's_order": {"agree": 8, "disagree": 4, "too_close_to_tell": 3}}, "PBE0-D3(BJ) against ωB97M-V": {"on_each_member's_sign": {"agree": 6, "disagree": 0}, "on_each_pair's_order": {"agree": 11, "disagree": 0, "too_close_to_tell": 4}, "mean_difference": 2.72, "mean_absolute_difference_as_percent_of_the_mean_size": 6.8, "mean_absolute_difference_in_changes_between_members_as_percent_of_their_mean_size": 15.2}, "r²SCAN-D4 against ωB97M-V": {"on_each_member's_sign": {"agree": 6, "disagree": 0}, "on_each_pair's_order": {"agree": 11, "disagree": 0, "too_close_to_tell": 4}, "mean_difference": -0.633, "mean_absolute_difference_as_percent_of_the_mean_size": 3.8, "mean_absolute_difference_in_changes_between_members_as_percent_of_their_mean_size": 20.1}, "LC-ωPBE-D3(BJ) against ωB97M-V": {"on_each_member's_sign": {"agree": 6, "disagree": 0}, "on_each_pair's_order": {"agree": 10, "disagree": 0, "too_close_to_tell": 5}, "mean_difference": -0.717, "mean_absolute_difference_as_percent_of_the_mean_size": 4.8, "mean_absolute_difference_in_changes_between_members_as_percent_of_their_mean_size": 25.8}, "CCSD(T) against ωB97M-V": {"on_each_member's_sign": {"agree": 6, "disagree": 0}, "on_each_pair's_order": {"agree": 9, "disagree": 1, "too_close_to_tell": 5}, "mean_difference": 8.67, "mean_absolute_difference_as_percent_of_the_mean_size": 21.8, "mean_absolute_difference_in_changes_between_members_as_percent_of_their_mean_size": 71.0}, "ωB97M-V in C-PCM against ωB97M-V": {"on_each_member's_sign": {"agree": 6, "disagree": 0}, "on_each_pair's_order": {"agree": 11, "disagree": 0, "too_close_to_tell": 4}, "mean_difference": 3.92, "mean_absolute_difference_as_percent_of_the_mean_size": 9.8, "mean_absolute_difference_in_changes_between_members_as_percent_of_their_mean_size": 24.5}}}]}